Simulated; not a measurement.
{"material": "amorphous Si₆₇Ca₃₃ oxynitride with 59% N", "family": "silicate glasses and oxynitrides", "design": {"base": "Si", "second": "Ca", "second_percent": 33, "third": null, "third_percent": 0, "fourth": null, "fourth_percent": 0, "nitrogen": 59}, "nominal_atomic_percent": {"Ca": 14.41, "N": 33.23, "O": 23.09, "Si": 29.26}, "method": "One cell of this glass, which learned potentials quenched from the melt and DFT then relaxed. One cell's values scatter about the glass's. Springs kept the hot anions from pairing. So fast a quench leaves more disorder than a real glass has, and the composition may really crystallise or unmix. VASP then calculated the cells in r²SCAN+rVV10 at one k-point, without spin. A cell counts as relaxed if no force is over 0.15 eV/Å. A learned potential proposes how the ions follow a strain or a field, and directions in which it slides are pinned. That can leave one cell's modulus a fifth too high. The moduli are Voigt's averages, an upper bound. Neighbours are counted within 1.32 times the cation's usual distance to its three nearest anions, and their means are over the cations. The mean bond length averages each kind of bond's median. The formation energy is from the elements' crystals and molecules, whose runs had their own cutoff and k-meshes, with no correction. The electrons' responses are plain r²SCAN's. The spectrum is of independent electrons on a finer mesh, with the empty bands raised by HSE06's shift. Tauc's line is fitted where α is 30,000 to 200,000 per cm, and no gap is given where it ends well below the cells' lowest transitions. The index is at 633 nm, from ε∞ in a finite field, with that spectrum's dispersion.", "check_against_measurements": {"summary": "Against measurements on dense films and bulk glasses of oxides and oxynitrides, this method's mean error, and its root-mean-square error in a change, were: density 1% low and 5% (45 cases); Young's modulus 18% low and 21% (29 cases); index 1% high and 3% (34 cases); dielectric constant κ 3% low and 37% (76 cases); Tauc gap 13% low and 23% (31 cases, and 1 with no value). Over amorphous materials of all sorts, they were 1% high and 2% for 50 bond lengths, and 1% high and 13% for 53 coordination numbers. No formation energy or thermal conductivity was compared.", "properties": {"density": {"bar": "met", "least_change_taken_as_resolved": "12%"}, "Young's modulus": {"bar": "missed, with an error in a change of 21% (23% among films), against a bar of 11% and 64% for predicting no change", "least_change_taken_as_resolved": "26%"}, "refractive index": {"bar": "missed, with an error in a change of 4.1% among films, against a bar of 3.5% and 19% for predicting no change", "least_change_taken_as_resolved": "7%"}, "dielectric constant κ": {"bar": "missed, with an error in a change of 37% (45% among films), against a bar of 15% and 90% for predicting no change", "least_change_taken_as_resolved": "45%"}, "Tauc gap": {"bar": "missed, with an error in a change of 23%, against a bar of 9% and 39% for predicting no change", "least_change_taken_as_resolved": "26%"}, "mean bond length": {"bar": "missed, with an error in a change of 2.7% among films, against a bar of 2% and 22% for predicting no change", "least_change_taken_as_resolved": "4%"}, "mean coordination number": {"bar": "missed, with an error in a change of 13% (15% among films), against a bar of 10% and 69% for predicting no change", "least_change_taken_as_resolved": "17%"}}}, "atoms_in_the_cell": {"Ca": 14, "N": 32, "O": 22, "Si": 28}, "density_g_per_cm3": 2.855, "youngs_modulus_gpa": 99.763, "mean_coordination": 4.619, "mean_bond_length_angstrom": 2.031, "formation_energy_ev_per_atom": -1.976, "bulk_modulus_gpa": 70.994, "shear_modulus_gpa": 39.407, "failures": [], "structure_from_the_learned_potential": {"cubic_cell_side_angstrom": 10.78, "positions_angstrom": {"Ca": [[2.525, 10.376, 10.495], [1.81, 0.571, 6.717], [1.822, 2.632, 3.865], [5.269, 1.628, 1.046], [7.892, 0.804, 8.474], [3.51, 7.535, 1.162], [5.368, 6.47, 7.005], [9.665, 0.848, 0.925], [5.708, 9.614, 5.373], [2.774, 6.881, 4.38], [6.066, 8.761, 10.509], [8.87, 6.111, 7.825], [5.699, 4.904, 10.439], [10.153, 4.949, 4.31]], "N": [[2.029, 4.317, 7.197], [8.946, 0.789, 4.529], [10.378, 4.504, 10.081], [5.524, 5.596, 3.741], [2.25, 3.878, 9.931], [4.767, 8.234, 3.446], [7.954, 4.116, 3.918], [1.543, 5.967, 0.858], [4.42, 9.732, 1.064], [8.112, 9.028, 5.672], [6.237, 1.494, 4.798], [1.373, 6.478, 8.94], [4.05, 5.205, 8.437], [5.445, 0.117, 9.151], [0.514, 8.561, 0.05], [8.223, 9.198, 0.501], [6.797, 10.296, 2.838], [6.174, 3.892, 1.632], [9.68, 6.764, 0.876], [7.505, 7.682, 3.144], [7.454, 6.346, 5.688], [1.128, 7.891, 2.762], [0.152, 2.662, 5.56], [1.612, 5.027, 3.683], [4.261, 2.841, 3.228], [9.585, 9.549, 2.768], [0.135, 9.788, 4.885], [1.356, 9.204, 8.129], [9.67, 0.41, 6.999], [0.605, 1.711, 10.48], [3.857, 9.844, 6.889], [2.992, 7.171, 6.712]], "O": [[3.202, 1.575, 0.362], [3.78, 8.629, 9.119], [6.042, 1.918, 7.401], [8.232, 2.625, 6.452], [0.356, 1.078, 2.762], [5.701, 6.951, 1.198], [3.734, 5.12, 1.842], [10.309, 5.091, 6.592], [8.868, 2.087, 9.913], [9.799, 7.286, 4.435], [3.301, 1.63, 5.393], [3.56, 2.177, 8.245], [6.079, 8.513, 7.961], [4.356, 0.093, 3.649], [9.688, 7.945, 9.066], [5.582, 2.736, 9.845], [7.874, 5.588, 9.953], [8.872, 4.18, 1.402], [6.082, 4.108, 5.924], [1.69, 3.353, 1.632], [7.831, 1.907, 2.344], [10.712, 2.824, 8.083]], "Si": [[9.485, 8.214, 10.731], [5.895, 7.075, 2.843], [4.923, 4.277, 2.694], [5.08, 1.715, 8.734], [3.109, 3.752, 8.454], [8.003, 9.124, 2.26], [4.478, 1.612, 4.311], [6.856, 5.051, 4.745], [1.957, 2.551, 0.22], [4.893, 9.607, 8.223], [8.166, 7.593, 4.79], [0.64, 8.066, 9.113], [2.562, 5.905, 7.737], [7.415, 0.941, 3.637], [9.555, 1.774, 5.957], [0.434, 3.786, 6.848], [6.65, 2.596, 6.072], [0.534, 7.274, 1.297], [1.175, 5.204, 10.121], [9.103, 5.258, 0.194], [4.956, 9.746, 2.616], [10.665, 8.488, 3.694], [10.289, 0.098, 3.64], [10.326, 2.763, 9.663], [7.655, 3.626, 2.347], [2.845, 8.637, 7.574], [9.38, 10.068, 5.804], [2.083, 4.873, 2.128]]}}, "structure_relaxed_by_dft": {"cubic_cell_side_angstrom": 10.769, "positions_angstrom": {"Ca": [[2.527, 10.379, 10.483], [1.792, 0.584, 6.736], [1.812, 2.621, 3.854], [5.28, 1.625, 1.043], [7.889, 0.779, 8.471], [3.5, 7.543, 1.183], [5.364, 6.464, 6.997], [9.674, 0.819, 0.909], [5.707, 9.598, 5.384], [2.785, 6.85, 4.379], [6.047, 8.742, 10.488], [8.842, 6.11, 7.817], [5.706, 4.906, 10.418], [10.128, 4.94, 4.312]], "N": [[2.037, 4.322, 7.18], [8.934, 0.791, 4.528], [10.373, 4.484, 10.075], [5.516, 5.584, 3.746], [2.265, 3.878, 9.922], [4.76, 8.221, 3.451], [7.934, 4.084, 3.92], [1.54, 5.963, 0.854], [4.416, 9.723, 1.066], [8.125, 9.013, 5.687], [6.224, 1.486, 4.797], [1.365, 6.475, 8.924], [4.05, 5.208, 8.416], [5.435, 0.12, 9.164], [0.502, 8.553, 0.049], [8.203, 9.189, 0.498], [6.782, 10.277, 2.844], [6.163, 3.89, 1.627], [9.664, 6.753, 0.868], [7.504, 7.669, 3.145], [7.452, 6.333, 5.677], [1.139, 7.883, 2.758], [0.141, 2.681, 5.542], [1.598, 5.018, 3.684], [4.25, 2.833, 3.221], [9.581, 9.546, 2.757], [0.148, 9.787, 4.877], [1.343, 9.206, 8.112], [9.682, 0.417, 7.001], [0.624, 1.692, 10.46], [3.84, 9.865, 6.889], [2.993, 7.18, 6.703]], "O": [[3.221, 1.577, 0.362], [3.774, 8.632, 9.114], [6.027, 1.889, 7.391], [8.219, 2.611, 6.47], [0.351, 1.092, 2.754], [5.697, 6.949, 1.198], [3.722, 5.124, 1.852], [10.296, 5.1, 6.594], [8.87, 2.072, 9.896], [9.799, 7.283, 4.427], [3.283, 1.627, 5.391], [3.553, 2.172, 8.234], [6.069, 8.532, 7.92], [4.342, 0.089, 3.652], [9.667, 7.948, 9.043], [5.583, 2.742, 9.83], [7.873, 5.582, 9.932], [8.862, 4.163, 1.4], [6.075, 4.101, 5.937], [1.683, 3.348, 1.627], [7.814, 1.892, 2.329], [10.727, 2.818, 8.067]], "Si": [[9.462, 8.204, 10.713], [5.893, 7.063, 2.848], [4.914, 4.272, 2.693], [5.072, 1.713, 8.728], [3.114, 3.756, 8.439], [7.995, 9.11, 2.256], [4.465, 1.608, 4.31], [6.846, 5.036, 4.745], [1.967, 2.549, 0.215], [4.88, 9.62, 8.214], [8.164, 7.587, 4.788], [0.638, 8.066, 9.102], [2.559, 5.913, 7.722], [7.404, 0.935, 3.635], [9.547, 1.779, 5.956], [0.443, 3.793, 6.834], [6.639, 2.582, 6.072], [0.531, 7.265, 1.297], [1.177, 5.197, 10.105], [9.099, 5.243, 0.193], [4.955, 9.733, 2.621], [10.67, 8.487, 3.691], [10.277, 0.108, 3.638], [10.331, 2.75, 9.647], [7.643, 3.609, 2.34], [2.836, 8.646, 7.564], [9.392, 10.054, 5.815], [2.069, 4.869, 2.125]]}}, "run_times": ["melt and quench on the learned potential PET-MAD-S 1.6 (with VASP's single points, to correct its pressure), 6 runs (96 to 103 atoms): 2,657 to 6,745 s each on 4 vCPUs (AMD EPYC, Intel Xeon).", "r²SCAN+rVV10 relaxation in VASP, 6 runs (96 to 103 atoms): 346 to 2,008 s each on 16 vCPUs (AMD EPYC, Intel Xeon).", "r²SCAN response to a field in VASP, 4 runs (101 to 103 atoms): 794 to 1,054 s each on 16 vCPUs (Intel Xeon).", "r²SCAN+rVV10 force constants in VASP, 4 runs (101 to 103 atoms): 398 to 1,311 s each on 16 vCPUs (AMD EPYC, Intel Xeon).", "r²SCAN+rVV10 elastic constants in VASP, 6 runs (96 to 103 atoms): 617 to 1,180 s each on 16 vCPUs (AMD EPYC, Intel Xeon).", "HSE06 levels in VASP, 4 runs (101 to 103 atoms): 101 to 228 s each on 16 vCPUs (AMD EPYC, Intel Xeon).", "r²SCAN optical spectrum in VASP, 4 runs (101 to 103 atoms): 395 to 760 s each on 16 vCPUs (AMD EPYC, Intel Xeon)."]}